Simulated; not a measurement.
{"formula": "CsYP2S7", "space_group": "P2_1/c", "property": "relaxed structure and formation energy", "method": {"name": "r²SCAN+rVV10", "program": "dft"}, "notes": ["A learned potential took the relaxation's first steps, and DFT finished it. No distortion of lower symmetry was looked for, except any that an order of spins or orbitals brings, so the crystal may be unstable against one.", "The hull is built from a list of measured and predicted phases of these elements, in the same method. Most of those were relaxed by a learned potential and then loosely by DFT, which in a few left the potential's cell as it was.", "In our tests the cohesive energies of 22 transition metals missed by 0.4 eV per atom on average, and a compound carries its elements' errors in proportion.", "A label such as P1 counts that element's sites, in the structure's order.", "Our list of phases has no other structure of this formula, so none was compared.", "The gap in r²SCAN+rVV10 is typically 20 to 30% too narrow, by our tests."], "structure": {"cell": {"a": 10, "b": 12.491, "c": 8.976, "beta": 91}, "sites": [["Cs", "4e", 0.1045, 0.1972, 0.1317], ["Y", "4e", 0.3643, 0.6424, 0.6031], ["P", "4e", 0.239, 0.6072, 0.9731], ["P", "4e", 0.3297, 0.0324, 0.7984], ["S", "4e", 0.1424, 0.5628, 0.7852], ["S", "4e", 0.1524, 0.7094, 0.1146], ["S", "4e", 0.1844, 0.5326, 0.422], ["S", "4e", 0.2673, 0.0472, 0.571], ["S", "4e", 0.3615, 0.1879, 0.8538], ["S", "4e", 0.4149, 0.6766, 0.9176], ["S", "4e", 0.4982, 0.5567, 0.3207]], "relaxed_in": "r²SCAN+rVV10", "before_relaxation": {"source": "a guess, made by putting other elements into another crystal's structure, and relaxing or resizing it with learned potentials", "space_group": "P2_1/c", "cell": {"a": 10.196, "b": 12.641, "c": 9.066, "beta": 91.07}, "sites": [["Cs", "4e", 0.0997, 0.1946, 0.1333], ["Y", "4e", 0.3697, 0.6423, 0.6074], ["P", "4e", 0.2449, 0.6103, 0.9761], ["P", "4e", 0.3313, 0.0303, 0.8004], ["S", "4e", 0.1526, 0.5643, 0.789], ["S", "4e", 0.1584, 0.7133, 0.1124], ["S", "4e", 0.1923, 0.535, 0.4267], ["S", "4e", 0.268, 0.0419, 0.5762], ["S", "4e", 0.3592, 0.1852, 0.8499], ["S", "4e", 0.4178, 0.6786, 0.921], ["S", "4e", 0.4989, 0.5548, 0.3222]]}}, "values": {"formation_energy_eV_per_atom": -1.088, "energy_above_hull_meV_per_atom": 0, "cohesive_energy_eV_per_atom": 4.16, "band_gap_eV": 2.99, "gap_is_direct": false, "least_direct_gap_eV": 3.04, "density_g_per_cm3": 3.01, "volume_Å3_per_atom": 25.48, "magnetic_order": "none", "dimensions_of_bonding": 3, "is_polar": false, "nearest_neighbours_Å": {"P–S": 2.01, "Y–S": 2.77, "Cs–S": 3.47}, "neighbours": {"Cs": "9 S at 3.47 to 3.96 Å [1 more S at 4.36 Å]", "Y": "8 S at 2.77 to 3.08 Å", "P1 and P2": "4 S at 2.01 to 2.14 Å", "S1, S2, S3 and S5": "1 P at 2.01 to 2.03 Å, 1 Y at 2.77 to 2.95 Å and 2 Cs at 3.47 to 3.96 Å", "S4": "2 P at 2.13 and 2.14 Å (110° apart) and 1 Cs at 3.63 Å", "S6 and S7": "1 P at 2.03 Å and 2 Y at 2.86 to 3.08 Å"}, "shortest_distances_of_other_pairs_Å": {"Cs–P": 4.3}, "lowest_mixture_of_other_formulas": [{"formula": "YPS4", "space_group": "I4_1/acd", "share_of_atoms": 0.545, "formation_energy_eV_per_atom": -1.235, "structure_is_from": "the Materials Project"}, {"formula": "Cs2P2S6", "space_group": "Immm", "share_of_atoms": 0.455, "formation_energy_eV_per_atom": -0.851, "structure_is_from": "the Materials Project"}], "energy_above_that_mixture_meV_per_atom": -27}, "notes_on_the_results": {"notes": ["Through its 8 S, Y shares edges with 1 Y and 4 P, and corners with 2 Y. Through its 4 S, each P shares edges with 2 Y, and a corner with 1 P (P–S–P 110°). That count leaves out Cs.", "The formation energy is relative to bcc Cs, hcp Y (ferromagnetic in r²SCAN+rVV10, unlike the real metal; the moments lower that metal by about 40 meV per Y atom), black P (measured enthalpies usually start from red P or else from white P, which lies higher) and orthorhombic S₈.", "The relaxed crystal is itself among the listed phases, one built by analogy with a form of CsPuP₂S₇.", "No moments survive from a start with parallel spins.", "The band gap is indirect, from a point near k = (0, 0.33, 0) to a point near k = (0.4, 0, 0.27). The least direct gap lies at Γ. Here k is in the reciprocal axes of the conventional cell."], "on_the_method": {"known_error": "On compounds with a large volume per atom in our tests, it missed measured formation enthalpies by 0.06 eV per atom and volumes by 1.7% on average. Its competing phases and elements may have used any of our builds. Put on one zero, their energies agreed within 0.13 meV per atom in nine of ten, but about one magnetic run in fifty ended in another state."}}, "run_times": {"relaxation_and_ground_state": ["The learned potential PET-MAD, first guess at the structure, which DFT may not use (44 atoms): 12 s on 4 vCPUs (AMD EPYC).", "r²SCAN+rVV10 single point, 2 runs (44 atoms): 21 s (8 k-points, spin-polarised) and 23 s (36 k-points) on 16 vCPUs (Intel Xeon).", "r²SCAN+rVV10 relaxation (44 atoms, 8 k-points, 7 steps): 30 s on 16 vCPUs (Intel Xeon).", "r²SCAN+rVV10 single point with band energies, 2 runs (44 atoms, 12 k-points): 22 s (bands at 24 k-points) and 48 s (bands at 50 k-points) on 16 vCPUs (Intel Xeon).", "Together these used 39 vCPU-minutes."]}}